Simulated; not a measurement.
{"property": "hyperfine couplings of a paramagnetic defect, as ESR and ENDOR would see them", "host": "monoclinic HfO₂", "formula": "HfO2", "defect": "Si on a site of Hf next to Ti on a site of Hf", "symbol": "Si_Hf–Ti_Hf", "charge": 1, "spin_S": "1/2", "method": "Every coupling is calculated by DFT, and not measured, in the plane-wave PAW program VASP 6.6.1 (a patched build), with the tensors as in Szász, Hornos, Marsman and Gali (Phys. Rev. B 88, 075202). Each is under its method's name: the screened hybrid HSE06; DD-PBE0, an unscreened hybrid with a share of 1/ε∞ = 0.22 of exact exchange (with ε∞ from r²SCAN in our DFT code); the meta-GGA r²SCAN; or the GGA PBEsol. With less exact exchange a trapped carrier tends to spread further. The cell has 144 sites, on r²SCAN's lattice from our DFT code, with the Γ point alone, a cutoff of 400 eV and the PAW files Hf_sv, O, Si_GW and Ti_sv. The starting structure and the spin came from an earlier search over sites, shapes and spins, in r²SCAN and HSE06 in our DFT code. HSE06 relaxed it at that spin, aiming at forces under 0.05 eV/Å. Each method was then made self-consistent at that one structure and spin, from HSE06's orbitals. The contact term includes VASP's perturbative term for the core's polarisation at O and Ti, which VASP finds with a GGA's potential in every method. It leaves out the frozen core's polarisation at Hf and Si. No quadrupole coupling is given for Hf, as the field gradient there depends too much on the PAW file or on spin–orbit coupling. The calculation is scalar-relativistic, with no spin–orbit coupling, and so has no g shift and no orbital term. It has no vibrations either. Nuclear spins, moments and abundances are from EasySpin's table, after Stone (IAEA INDC(NDS)-0658 and 0650).", "lab_check": "For nuclei other than transition-metal guests' own, the method passed its check against 73 measured couplings of 45 centres: HSE06's median error in a coupling's size was 7%, with 65 within 30%. DD-PBE0's was 7%, r²SCAN's 10% and PBEsol's 19%. HSE06's median error in 16 measured quadrupole couplings' sizes was 8%, and 58 of 71 centres had the point group of their source's model. Signs weren't checked, and many of the measured values were read from abstracts or from others' tables. Another 8 measured centres have no finished calculation.", "known_error": "In tests in HSE06 on a few centres, the largest coupling of the atom with the most spin changed by up to 7% in a cell twice as large (5 centres, in SiC, AlN, Si₃N₄ and HfO₂), by up to 3% with a higher cutoff and finer grids (9 centres), and by under 1% when relaxed further (10). In the first two of those tests, weaker couplings changed by up to 11% and 6%. All of those were at the Γ point. For five more centres in smaller cells of InGaZnO₄, In₂O₃ and ZnO, three of them at a mean-value point, the higher cutoff and finer grids changed none by over 4%. In narrower gaps the spin reaches further, and the errors are larger: for Se⁺ in Si, in PBEsol, 512 sites on a mesh changed the nearest Si's coupling by about 20%, and a weaker one by over a factor of two. Each PAW file was tested on a few small radicals or free ions, against all-electron X2C in PySCF in the same functional, with the coupling's operator by our own code. Each isotope below has VASP's error in a for the worst test with s-like spin, and for the worst with pure p or d spin, whose a comes from polarisation alone, where there was such a test. Those errors are percentages of the all-electron HSE06 value, and a positive one lies on the side away from zero. With p or d spin, much of r²SCAN's and PBEsol's difference from HSE06 in a is this error in the core's treatment, so b and the atoms' spins compare the functionals more fairly. The field gradients weren't tested in that way. Quadrupole couplings of B, Zn, Ga, Ge and In may be somewhat off. Searching 61 defects again, with three times the random moves, found a lower state at 7 of their 183 stable charges (4%).", "definitions": "Couplings are for H = S·A·I, with the state's whole spin S, and include the sign of the isotope's magnetic moment. The isotropic part a is the contact term. The axial part b is half of the dipolar principal value of largest size, so an axial tensor has a + 2b along its axis and a − b across it. At g = 2, 28.0 MHz splits a line by 1 mT. Vzz is the electric field gradient's principal value of largest size, and η is |Vxx − Vyy|/|Vzz|. In the methods other than HSE06, b and Vzz are from the principal values whose axes lie nearest to HSE06's. An atom's spin is the net spin, in electrons, of all the space that is nearer to it than to any other atom, so a vacancy's is shared among its neighbours. The parts by angular momentum are those within its PAW sphere, which misses much of a diffuse orbital and can take in some of a neighbour's. Places are in Å from the defect's middle. They and the axes are in the Cartesian frame of the primitive cell below. A small v is a vacancy.", "notes": ["The search met a lower state, at this charge or another, in which the host had rearranged further or another defect had formed. That state wasn't taken as a start."], "structure_in_HSE06": {"in_words": "One Ti lies on a 7-fold site of Hf, with 6 O at 1.81 to 2.28 Å. One Si lies 0.37 Å from a 7-fold site of Hf, with 5 O at 1.70 to 1.88 Å. Those two atoms are 4.39 Å apart.", "atoms_as_element_x_y_z_spin": ["Ti 0.17 -1.66 -1.43 0.00", "Si -0.17 1.66 1.43 -0.01", "O 0.61 2.91 0.57 0.00", "O 0.34 2.13 3.04 0.00", "O 1.14 0.49 1.52 0.01", "O -1.06 0.77 0.18 0.48", "O 1.18 -3.00 -2.10 0.00", "O -1.73 2.52 2.04 0.00", "O 1.64 -0.48 -1.11 0.00", "O 0.74 -2.17 0.43 0.00", "O -1.46 -2.47 -0.47 0.00", "O -0.65 -0.17 -2.62 0.00", "O -1.10 -2.64 -3.05 0.00", "O -1.57 -0.17 2.52 0.01", "O -1.74 2.67 -0.60 0.47"]}, "spin_on_all_atoms_by_element": {"HSE06": {"Hf": -0.02, "O": 1.03, "Si": -0.01, "Ti": 0.0}, "DD-PBE0": {"Hf": -0.02, "O": 1.03, "Si": -0.01, "Ti": 0.0}, "r²SCAN": {"Hf": -0.02, "O": 1.03, "Si": -0.01, "Ti": 0.0}, "PBEsol": {"Hf": -0.01, "O": 1.01, "Si": -0.01, "Ti": 0.0}}, "isotopes": {"²⁹Si": {"I": "1/2", "γ/2π_MHz/T": -8.465, "natural_abundance_percent": 4.6832, "tests_on_radicals": {"with s-like spin": {"all_electron_a_in_HSE06_MHz": -416, "VASP's_error_percent": {"HSE06": 1, "r²SCAN": -5, "PBEsol": 2}}, "with pure p spin": {"all_electron_a_in_HSE06_MHz": -145, "VASP's_error_percent": {"HSE06": 3, "r²SCAN": -15, "PBEsol": 8}}, "VASP's_error_in_b_in_HSE06_percent": -1}}, "⁴⁷Ti": {"I": "5/2", "γ/2π_MHz/T": -2.404, "Q_barn": 0.302, "natural_abundance_percent": 7.44, "tests_on_radicals": {"with pure d spin": {"all_electron_a_in_HSE06_MHz": 54.8, "VASP's_error_percent": {"HSE06": 21, "r²SCAN": -7}}, "with s-like spin": {"all_electron_a_in_HSE06_MHz": -40.1, "VASP's_error_percent": {"HSE06": -18, "r²SCAN": 28, "PBEsol": -20}}, "VASP's_error_in_b_in_HSE06_percent": 6}}, "¹⁷O": {"I": "5/2", "γ/2π_MHz/T": -5.774, "Q_barn": -0.0256, "natural_abundance_percent": 0.038, "tests_on_radicals": {"with s-like spin": {"all_electron_a_in_HSE06_MHz": -275, "VASP's_error_percent": {"HSE06": 3, "r²SCAN": 15, "PBEsol": 6}}, "with pure p spin": {"all_electron_a_in_HSE06_MHz": -58.8, "VASP's_error_percent": {"HSE06": 5, "r²SCAN": 69, "PBEsol": 19}}, "VASP's_error_in_b_in_HSE06_percent": 2}}, "¹⁷⁷Hf": {"I": "7/2", "γ/2π_MHz/T": 1.728, "Q_barn": 3.37, "natural_abundance_percent": 18.6, "tests_on_radicals": {"with pure d spin": "none", "with s-like spin": {"all_electron_a_in_HSE06_MHz": 511, "VASP's_error_percent": {"HSE06": 10, "r²SCAN": 10, "PBEsol": 12}}, "VASP's_error_in_b_in_HSE06_percent": -7}}}, "about_the_shells": "No symmetry was imposed on the runs. The approximate point group has those of the crystal's operations that keep the nearby atoms within 0.07 Å (0.2 Å in a flexible network, if its bonds match), and the main spins and their couplings within 15%, in HSE06 or on a mesh if one was run. Spins and tensors are averaged over it, since the supercell and its k-point often have less symmetry than the defect. Where they split like nuclei by more than that, the group found is too low. A shell is the nuclei of one element that lie about as far from the defect's middle and whose principal values match within about 5% of the largest, by symmetry or by chance. Its values are their mean, and its place, neighbours and axis are those of one of them. Only the defect's own atoms, those with the most spin and the most strongly coupled are given, and none that lies nearly as close to the defect's image in the next cell. The values are for one frozen structure, whose spin can be gathered on fewer atoms than ESR finds. A real centre that hops or tunnels between like distortions shows their average, and one on another of the host's sites may differ.", "approximate_point_group": "C1", "shells": [{"nucleus": "²⁹Si", "count": 1, "role": "the defect's own", "place_Å": "-0.17 1.66 1.43", "from_the_nearest_atom_with_the_most_spin_Å": 1.77, "neighbours": "5 O at 1.70 to 1.88 Å", "spin_on_each_atom": {"HSE06": -0.007, "DD-PBE0": -0.007, "r²SCAN": -0.007, "PBEsol": -0.005}, "spin_in_its_sphere_in_HSE06": {"s": -0.002, "p": -0.004, "d": -0.001}, "isotropic_a_MHz": {"HSE06": 17.2, "DD-PBE0": 16.8, "r²SCAN": 17.8, "PBEsol": 15.1}, "axial_b_MHz": {"HSE06": -0.53, "DD-PBE0": -0.54, "r²SCAN": -0.52, "PBEsol": -0.52}, "principal_values_in_HSE06_MHz": [18.0, 17.6, 16.2], "axis_of_b_in_HSE06": "0.50 -0.07 0.86"}, {"nucleus": "⁴⁷Ti", "count": 1, "role": "the defect's own", "place_Å": "0.17 -1.66 -1.43", "from_the_nearest_atom_with_the_most_spin_Å": 3.16, "neighbours": "6 O at 1.81 to 2.28 Å", "spin_on_each_atom": {"HSE06": 0.0, "DD-PBE0": 0.0, "r²SCAN": 0.0, "PBEsol": 0.001}, "spin_in_its_sphere_in_HSE06": {"d": -0.001}, "isotropic_a_MHz": {"HSE06": 0.17, "DD-PBE0": 0.17, "r²SCAN": 0.22, "PBEsol": 0.1}, "core's_part_of_a_in_HSE06_MHz": -0.03, "axial_b_MHz": {"HSE06": -0.09, "DD-PBE0": -0.09, "r²SCAN": -0.09, "PBEsol": -0.1}, "principal_values_in_HSE06_MHz": [0.27, 0.26, -0.01], "axis_of_b_in_HSE06": "-0.36 0.86 0.37", "quadrupole_coupling_eQVzz/h_MHz": {"HSE06": 32.9, "DD-PBE0": 32.8, "r²SCAN": 32.5, "PBEsol": 31.1}, "η_in_HSE06": 0.31}, {"nucleus": "¹⁷O", "count": 1, "place_Å": "-1.74 2.67 -0.60", "from_the_nearest_atom_with_the_most_spin_Å": 2.16, "neighbours": "3 Hf at 2.07 to 2.18 Å and 1 O at 2.16 Å", "spin_on_each_atom": {"HSE06": 0.473, "DD-PBE0": 0.471, "r²SCAN": 0.459, "PBEsol": 0.431}, "spin_in_its_sphere_in_HSE06": {"s": 0.012, "p": 0.406}, "isotropic_a_MHz": {"HSE06": -75.5, "DD-PBE0": -71.9, "r²SCAN": -94.0, "PBEsol": -50.4}, "core's_part_of_a_in_HSE06_MHz": 66.2, "axial_b_MHz": {"HSE06": -77.4, "DD-PBE0": -76.9, "r²SCAN": -75.0, "PBEsol": -68.2}, "principal_values_in_HSE06_MHz": [-230, 2.15, 1.61], "axis_of_b_in_HSE06": "-0.37 0.73 -0.57", "quadrupole_coupling_eQVzz/h_MHz": {"HSE06": -6.77, "DD-PBE0": -6.72, "r²SCAN": -6.39, "PBEsol": -5.76}, "η_in_HSE06": 0.05}, {"nucleus": "¹⁷O", "count": 1, "role": "the one with the most spin in HSE06", "place_Å": "-1.06 0.77 0.18", "neighbours": "1 Si at 1.77 Å and 2 Hf at 2.35 to 2.50 Å", "spin_on_each_atom": {"HSE06": 0.482, "DD-PBE0": 0.478, "r²SCAN": 0.46, "PBEsol": 0.433}, "spin_in_its_sphere_in_HSE06": {"s": 0.011, "p": 0.411}, "isotropic_a_MHz": {"HSE06": -61.4, "DD-PBE0": -58.1, "r²SCAN": -81.6, "PBEsol": -39.6}, "core's_part_of_a_in_HSE06_MHz": 67.3, "axial_b_MHz": {"HSE06": -78.3, "DD-PBE0": -77.6, "r²SCAN": -74.6, "PBEsol": -67.5}, "principal_values_in_HSE06_MHz": [-218, 17.0, 16.8], "axis_of_b_in_HSE06": "-0.42 0.85 -0.33", "quadrupole_coupling_eQVzz/h_MHz": {"HSE06": 7.7, "DD-PBE0": 7.63, "r²SCAN": 7.22, "PBEsol": 6.76}, "η_in_HSE06": 0.65}, {"nucleus": "¹⁷⁷Hf", "count": 1, "place_Å": "-2.21 1.07 -1.84", "from_the_nearest_atom_with_the_most_spin_Å": 2.35, "neighbours": "7 O at 2.01 to 2.35 Å", "spin_on_each_atom": {"HSE06": -0.014, "DD-PBE0": -0.013, "r²SCAN": -0.012, "PBEsol": -0.009}, "spin_in_its_sphere_in_HSE06": {"s": -0.001, "p": -0.001, "d": -0.013}, "isotropic_a_MHz": {"HSE06": -22.2, "DD-PBE0": -21.3, "r²SCAN": -19.4, "PBEsol": -15.2}, "axial_b_MHz": {"HSE06": -0.97, "DD-PBE0": -0.93, "r²SCAN": -0.88, "PBEsol": -0.66}, "principal_values_in_HSE06_MHz": [-24.2, -21.5, -20.9], "axis_of_b_in_HSE06": "0.39 0.36 0.85"}, {"nucleus": "¹⁷O", "count": 1, "place_Å": "-3.40 4.77 -1.07", "from_the_nearest_atom_with_the_most_spin_Å": 4.8, "neighbours": "3 Hf at 2.04 to 2.14 Å", "spin_on_each_atom": {"HSE06": 0.025, "DD-PBE0": 0.026, "r²SCAN": 0.033, "PBEsol": 0.041}, "spin_in_its_sphere_in_HSE06": {"s": 0.001, "p": 0.022}, "isotropic_a_MHz": {"HSE06": -4.93, "DD-PBE0": -4.79, "r²SCAN": -6.93, "PBEsol": -4.28}, "core's_part_of_a_in_HSE06_MHz": 3.58, "axial_b_MHz": {"HSE06": -4.43, "DD-PBE0": -4.56, "r²SCAN": -5.67, "PBEsol": -6.48}, "principal_values_in_HSE06_MHz": [-13.8, -0.57, -0.43], "axis_of_b_in_HSE06": "-0.65 0.76 0.03", "quadrupole_coupling_eQVzz/h_MHz": {"HSE06": 0.66, "DD-PBE0": 0.61, "r²SCAN": 0.4, "PBEsol": 0.4}, "η_in_HSE06": 0.8}, {"nucleus": "¹⁷O", "count": 1, "place_Å": "-1.57 -0.17 2.52", "from_the_nearest_atom_with_the_most_spin_Å": 2.57, "neighbours": "3 Hf at 2.06 to 2.16 Å", "spin_on_each_atom": {"HSE06": 0.011, "DD-PBE0": 0.011, "r²SCAN": 0.015, "PBEsol": 0.018}, "spin_in_its_sphere_in_HSE06": {"s": 0.001, "p": 0.01}, "isotropic_a_MHz": {"HSE06": -4.49, "DD-PBE0": -4.51, "r²SCAN": -5.47, "PBEsol": -4.86}, "core's_part_of_a_in_HSE06_MHz": 1.57, "axial_b_MHz": {"HSE06": -2.18, "DD-PBE0": -2.23, "r²SCAN": -2.69, "PBEsol": -3.07}, "principal_values_in_HSE06_MHz": [-8.85, -2.36, -2.26], "axis_of_b_in_HSE06": "-0.45 -0.29 0.84", "quadrupole_coupling_eQVzz/h_MHz": {"HSE06": -1.03, "DD-PBE0": -1.05, "r²SCAN": -1.13, "PBEsol": -1.14}, "η_in_HSE06": 0.56}, {"nucleus": "¹⁷⁷Hf", "count": 1, "place_Å": "-2.63 4.07 0.81", "from_the_nearest_atom_with_the_most_spin_Å": 3.71, "neighbours": "7 O at 2.05 to 2.23 Å", "spin_on_each_atom": {"HSE06": -0.004, "DD-PBE0": -0.004, "r²SCAN": -0.004, "PBEsol": -0.003}, "spin_in_its_sphere_in_HSE06": {"d": -0.004}, "isotropic_a_MHz": {"HSE06": -8.29, "DD-PBE0": -8.1, "r²SCAN": -9.22, "PBEsol": -7.61}, "axial_b_MHz": {"HSE06": 0.26, "DD-PBE0": 0.26, "r²SCAN": 0.31, "PBEsol": 0.34}, "principal_values_in_HSE06_MHz": [-8.74, -8.35, -7.77], "axis_of_b_in_HSE06": "0.63 0.77 0.02"}], "agreement_between_methods": {"about": "Each is against HSE06. The overlap is 1 − Σ|s − s′|/Σ(|s| + |s′|) over all atoms, and is 1 where their spins are the same. The counts and the mean are over the shells above that have a principal value of 5 MHz or more in HSE06, and the mean is of the changes' sizes, in the principal value whose axis lies nearest to that of HSE06's largest. DD-PBE0 has nearly HSE06's share of exact exchange in this host, so their agreement is little test.", "DD-PBE0": {"overlap_of_the_atoms'_spins": 0.99, "shells_with_the_same_sign_of_a": "7 of 7", "same_strongest_shell": true, "mean_change_in_the_largest_principal_value_percent": 2}, "r²SCAN": {"overlap_of_the_atoms'_spins": 0.97, "shells_with_the_same_sign_of_a": "7 of 7", "same_strongest_shell": true, "mean_change_in_the_largest_principal_value_percent": 14}, "PBEsol": {"overlap_of_the_atoms'_spins": 0.91, "shells_with_the_same_sign_of_a": "7 of 7", "same_strongest_shell": true, "mean_change_in_the_largest_principal_value_percent": 20}}, "host_crystal": {"space_group": "P2_1/c", "primitive_cell_Å": ["5.1136 0.0000 -0.0068", "0.0000 5.1816 0.0000", "-0.8647 0.0000 5.2237"], "supercell_matrix": [[-1, 2, -1], [1, 2, 1], [2, -1, -1]], "nearest_image_Å": 12.4}, "run_times": ["a rough start in PBEsol or PBEsol+U, an HSE06 relaxation, and the couplings in HSE06 and then in the three other methods, in VASP (144 atoms): 8,862 s on 16 vCPUs (Intel Xeon)."]}